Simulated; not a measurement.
{"formula": "Mg11Pd4In9", "space_group": "Cmmm", "property": "Bader charges", "method": {"name": "r²SCAN, with Bader's analysis of the density", "program": "our DFT code", "known_error": "In our tests on over 100 crystals, our DFT code's and VASP's mean charges of an element differed by 0.01 e in the median, and by about 0.3 e at most, in perchlorates, where our DFT code's match a calculation with all the electrons."}, "notes": ["Sites are numbered by element in the order of the structure's list, and are given only where an element's atoms differ by 0.05 e or more.", "A Bader charge is not an oxidation state: in a salt it's usually smaller, and in an alloy it also counts how the atoms share the space.", "Our own script averages the atoms' charges, and gives any maximum of the density on a bond between two like atoms of a non-metal or metalloid to those atoms.", "Electrons between the atoms, as in an electride, count as an atom's unless the density has a maximum there."], "structure": {"cell": {"a": 13.907, "b": 20.693, "c": 3.406}, "sites": [["Mg", "2a", 0, 0, 0], ["Mg", "4g", 0.3125, 0, 0], ["Mg", "4i", 0, 0.1559, 0], ["Mg", "4i", 0, 0.3734, 0], ["Mg", "8p", 0.2438, 0.1724, 0], ["Pd", "8q", 0.1495, 0.3995, 0.5], ["In", "2c", 0.5, 0, 0.5], ["In", "8q", 0.108, 0.2614, 0.5], ["In", "8q", 0.1473, 0.0735, 0.5]], "relaxed_in": "r²SCAN", "starting_structure": "a calculated one from the Alexandria database"}, "values": {"mean_charges_e": {"Mg": 1.53, "Pd": -1.83, "In": -1.06}, "charges_of_unlike_sites_e": {"Mg1": 1.51, "Mg2": 1.56, "Mg3": 1.47, "Mg4": 1.56, "Mg5": 1.54, "In1": -0.43, "In2": -1.11, "In3": -1.16}, "mean_basin_volumes_Å3": {"Mg": 6.9, "Pd": 29.1, "In": 33.1}}, "ground_state": {"method": "r²SCAN", "program": "our DFT code", "energy_above_hull_meV_per_atom": 6, "magnetic_order": "none"}, "run_times": {"this_property": ["Our DFT code, r²SCAN single point with Bader charges (24 atoms, 192 k-points): 43 s on 16 vCPUs (Intel Xeon)."]}}